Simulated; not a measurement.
{"formula": "Tl2B4O7", "space_group": "P-1", "property": "spin–orbit splittings at the band edges", "method": {"name": "r²SCAN with spin–orbit coupling", "program": "dft", "known_error": "In our tests on 11 semiconductors with no atom heavier than tellurium, r²SCAN's split-off energies were typically 5% under the measured ones (in Carrier and Wei, arXiv:cond-mat/0403409), while its gaps are usually too narrow, and its spin splittings have had only one test against measurement (Sakano et al., arXiv:1205.3005)."}, "notes": ["The bands, and so the gap, were made self-consistent with spin–orbit coupling, with no atom moved.", "The crystal has an inversion, which with time reversal keeps every level twofold, so no band's spins are split.", "Coordinates of k are in the reciprocal axes of the conventional cell.", "The remaining notes are on the crystal's structure and ground state.", "The gap in r²SCAN is typically 20 to 30% too narrow, by our tests.", "With spin–orbit coupling a gap in r²SCAN is usually too narrow, so it needn't be nearer the real one than the gap without."], "caution": "The crystal's structure or ground state is in some doubt; see the notes after the results.", "structure": {"cell": {"a": 6.763, "b": 13.257, "c": 13.408, "alpha": 119.16, "beta": 91.88, "gamma": 91.36}, "sites": [["Tl", "2i", 0.0246, 0.103, 0.4476], ["Tl", "2i", 0.1176, 0.041, 0.9112], ["Tl", "2i", 0.219, 0.4793, 0.0594], ["Tl", "2i", 0.3066, 0.5578, 0.4332], ["Tl", "2i", 0.398, 0.8325, 0.3872], ["Tl", "2i", 0.4489, 0.2311, 0.1339], ["B", "2i", 0.0428, 0.71, 0.7851], ["B", "2i", 0.0853, 0.3134, 0.3989], ["B", "2i", 0.0866, 0.3324, 0.7334], ["B", "2i", 0.0959, 0.7587, 0.1674], ["B", "2i", 0.1665, 0.4187, 0.6109], ["B", "2i", 0.1704, 0.7079, 0.9647], ["B", "2i", 0.2131, 0.1571, 0.7301], ["B", "2i", 0.2476, 0.7919, 0.6849], ["B", "2i", 0.2624, 0.5237, 0.8111], ["B", "2i", 0.3573, 0.867, 0.1295], ["B", "2i", 0.4002, 0.1818, 0.3563], ["B", "2i", 0.404, 0.9877, 0.7176], ["O", "2i", 0.0171, 0.6938, 0.8773], ["O", "2i", 0.05, 0.346, 0.6312], ["O", "2i", 0.0708, 0.1583, 0.8004], ["O", "2i", 0.0836, 0.678, 0.0448], ["O", "2i", 0.0926, 0.3424, 0.3066], ["O", "2i", 0.0941, 0.7004, 0.2348], ["O", "2i", 0.1151, 0.718, 0.5876], ["O", "2i", 0.1688, 0.4436, 0.8302], ["O", "2i", 0.1672, 0.4137, 0.5069], ["O", "2i", 0.1964, 0.7806, 0.7859], ["O", "2i", 0.2085, 0.2131, 0.373], ["O", "2i", 0.236, 0.2439, 0.7036], ["O", "2i", 0.2365, 0.9135, 0.7131], ["O", "2i", 0.2697, 0.8238, 0.0215], ["O", "2i", 0.2831, 0.8305, 0.2007], ["O", "2i", 0.2858, 0.5042, 0.7003], ["O", "2i", 0.3325, 0.6267, 0.9008], ["O", "2i", 0.3386, 0.068, 0.6785], ["O", "2i", 0.4395, 0.0799, 0.354], ["O", "2i", 0.4546, 0.7534, 0.6584], ["O", "2i", 0.4847, 0.0554, 0.8388]], "relaxed_in": "r²SCAN", "starting_structure": "a measured one from the Crystallography Open Database"}, "values": {"r²SCAN_gap_without_the_coupling_eV": 3.6, "r²SCAN_gap_with_the_coupling_eV": 3.41, "valence_top_at": "zone-boundary point k = (0, 0.5, 0)", "conduction_bottom_at": "near k = (−0.21, 0.08, 0.33)", "valence_spin_splitting_meV": 0, "valence_spin_splitting_coefficient_α_eV_Å": 0, "conduction_spin_splitting_meV": 0, "conduction_spin_splitting_coefficient_α_eV_Å": 0}, "ground_state": {"method": "r²SCAN", "program": "dft", "energy_above_hull_meV_per_atom": 0, "magnetic_order": "none"}, "notes_on_the_results": {"notes": ["Without the coupling, neither edge is a threefold level that lies clear of the other bands, so no split-off energy is given.", "The remaining notes are on the crystal's structure and ground state.", "The ground state's band edges weren't searched for again with spin–orbit coupling, so its gap with that may be too wide."]}, "run_times": {"this_property": ["r²SCAN+SOC single point with band energies (78 atoms, 12 k-points, with a search for the band edges over many further k-points): 2.7 min on 16 vCPUs (Intel Xeon)."]}}